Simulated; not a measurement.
{"formula": "Ca3Hf3MoN8", "space_group": "R-3m", "property": "spin–orbit splittings at the band edges", "method": {"name": "r²SCAN with spin–orbit coupling", "program": "dft", "known_error": "In our tests on 11 semiconductors with no atom heavier than tellurium, r²SCAN's split-off energies were typically 5% under the measured ones (in Carrier and Wei, arXiv:cond-mat/0403409), while its gaps are usually too narrow, and its spin splittings have had only one test against measurement (Sakano et al., arXiv:1205.3005)."}, "notes": ["The bands, and so the gap, were made self-consistent with spin–orbit coupling, with no atom moved.", "The crystal has an inversion, which with time reversal keeps every level twofold, so no band's spins are split."], "values": {"r²SCAN_gap_without_the_coupling_eV": 0.54, "r²SCAN_gap_with_the_coupling_eV": 0.51, "valence_top_at": "Γ", "conduction_bottom_at": "Γ", "valence_spin_splitting_meV": 0, "valence_spin_splitting_coefficient_α_eV_Å": 0, "conduction_spin_splitting_meV": 0, "conduction_spin_splitting_coefficient_α_eV_Å": 0}, "structure": {"cell": {"a": 6.405, "c": 16.821}, "sites": [["Ca", "9d", 0.5, 0, 0.5], ["Hf", "9e", 0.5, 0, 0], ["Mo", "3a", 0, 0, 0], ["N", "6c", 0, 0, 0.2626], ["N", "18h", 0.1563, 0.8437, 0.0664]], "relaxed_in": "r²SCAN", "starting_structure": "a calculated one from the Alexandria database"}, "ground_state": {"method": "r²SCAN", "program": "dft", "energy_above_hull_meV_per_atom": 85, "magnetic_order": "none"}, "notes_on_the_results": {"notes": ["Without the coupling, neither edge is a threefold level that lies clear of the other bands, so no split-off energy is given.", "The remaining notes are on the crystal's structure and ground state.", "At its size, the gap in r²SCAN is typically 20 to 40% too narrow, by our tests, and can be under half the real one."]}, "run_times": {"this_property": ["r²SCAN+SOC single point with band energies (15 atoms, 108 k-points, with a search for the band edges over many further k-points): 14 s on 16 vCPUs (AMD EPYC)."]}}